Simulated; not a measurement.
{"formula": "Ru2Rh", "space_group": "C2/m", "property": "electric field gradients and quadrupole couplings", "method": {"name": "r²SCAN", "program": "dft", "known_error": "In our tests on 74 crystals, 83 quadrupole couplings of various elements lay typically 10% from the measured ones, and within 25% four times in five, though small ones can be far off."}, "notes": ["The gradients are for atoms at rest. Vzz is the tensor's principal value of largest size. A coupling is the size of eQVzz/h, for the isotope's tabulated quadrupole moment Q (Stone, IAEA, INDC(NDS)-0833, 2021). A site's number counts its element's sites in the structure's order."], "caution": "Some of these results are doubtful; see the notes after them.", "structure": {"cell": {"a": 9.766, "b": 2.703, "c": 6.345, "beta": 103.64}, "sites": [["Ru", "4i", 0.1419, 0, 0.0293], ["Ru", "4i", 0.1975, 0, 0.6416], ["Rh", "4i", 0.4729, 0, 0.6958]], "relaxed_in": "r²SCAN", "starting_structure": "a calculated one from the Alexandria database"}, "values": {"sites": {"Ru1": {"Vzz_1e21_V_per_m2": 0.42, "asymmetry": 0.53, "Vzz_axis": "along b (towards a neighbouring Ru)", "isotope": "101Ru", "quadrupole_coupling_size_MHz": 4.64, "highest_NQR_line_MHz": 1.32}, "Ru2": {"Vzz_1e21_V_per_m2": 1.25, "asymmetry": 0.75, "Vzz_axis": "at 26° to its shortest bond (to Rh)", "isotope": "101Ru", "quadrupole_coupling_size_MHz": 13.9, "highest_NQR_line_MHz": 3.85}, "Rh": {"Vzz_1e21_V_per_m2": -0.76, "asymmetry": 0.44}}}, "ground_state": {"method": "r²SCAN", "program": "dft", "energy_above_hull_meV_per_atom": 14, "magnetic_order": "none"}, "notes_on_the_results": {"notes": ["At Ru1, a coarser mesh of k-points changes the gradient by 14%.", "By Löwdin's projections, Ru1's d orbitals hold 7.17 electrons, and dxy + dx²−y² − (dxz + dyz)/2 − dz² is −0.02, with z along the axis of Vzz; Ru2's d orbitals hold 7.18 electrons, and dxy + dx²−y² − (dxz + dyz)/2 − dz² is +0.02, with z along the axis of Vzz. These counts move charge from anions to cations, so they compare only between sites with like neighbours, and to about 0.03 electron. A positive imbalance makes Vzz more positive, but uneven p orbitals, which aren't counted, often outweigh it.", "At Rh, a coarser mesh of k-points may change the gradient by up to a quarter, or by 0.04 × 10²¹ V/m² where it is small.", "The remaining notes are on the crystal's structure and ground state.", "The crystal lies 14 meV per atom above another structure of this formula, one from Alexandria in space group Cmcm."]}, "run_times": {"this_property": ["r²SCAN single point with electric field gradients, 2 runs (6 atoms): 12 s (2,450 k-points) and 29 s (5,400 k-points) on 16 vCPUs (AMD EPYC).", "r²SCAN single point (6 atoms, 1,152 k-points): 37 s on 4 vCPUs (AMD EPYC).", "Together these used 13 vCPU-minutes."]}}